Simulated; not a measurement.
{"formula": "SrCa4P8", "space_group": "C2/m", "property": "point defect", "of": {"defect": "Ge on P's site", "site": ["P", "4i", 0.4486, 0, 0.3386]}, "method": {"name": "HSE06 supercell at one k-point, with the atoms held where r²SCAN left them after a search in PBEsol, and corrected for its size", "program": "VASP 6.6.1, with our DFT code for the band gap and the permittivities, and pydefect 0.10.1 for the correction"}, "notes": ["Only the nearest neighbours are listed, so longer bonds may be left out.", "The remaining notes are on the crystal's structure and ground state.", "The gap in r²SCAN is typically 20 to 30% too narrow, by our tests."], "caution": "Some of these results are doubtful; see the notes after them.", "values": {"host_band_gap_eV": 1.87, "stable_charges": null, "transition_levels": [{"charges": "+1/-1", "above_valence_band_eV": null, "below_conduction_band_eV": null}]}, "structure": {"cell": {"a": 6.993, "b": 11.929, "c": 7.545, "beta": 107.18}, "sites": [["Sr", "2a", 0, 0, 0], ["Ca", "4g", 0, 0.3262, 0], ["Ca", "4h", 0, 0.1645, 0.5], ["P", "4i", 0.2805, 0, 0.7425], ["P", "4i", 0.4486, 0, 0.3386], ["P", "8j", 0.2221, 0.3453, 0.7332]], "relaxed_in": "r²SCAN", "starting_structure": "a calculated one, made by putting other elements into a structure from the Materials Project or the Crystallography Open Database and relaxing it with the learned potential PET-OMat"}, "ground_state": {"method": "r²SCAN", "program": "our DFT code", "energy_above_hull_meV_per_atom": 7, "magnetic_order": "none"}, "notes_on_the_results": {"notes": ["Charges from +1 to −1 were calculated, in a supercell of 52 atoms whose images lie 11.0 Å apart. There, at one mean-value k-point, away from Γ, VASP relaxed eleven defect structures with PBEsol, and then, with r²SCAN, the best at each charge that the defect held. A relaxation stops, often at its first step in the second functional, once it is predicted to gain under 4 meV more in the first or 8 meV in the second, and that gain is counted. One that runs out of steps may have up to 50 meV left. The size correction (after Kumagai and Oba) uses a static permittivity of 14.0 to 15.9 by axis. Of three sites it is on the one that is lowest at a charge of −1, by 1.61 and 1.65 eV in PBEsol. Its other charges were started only there, and on another site its levels may differ.", "VASP then ran HSE06 on two of the defect's structures and on the perfect cell, with the atoms held. Those are the states that were stable in r²SCAN or might become so, and the hybrid hasn't tested any other charge. The valence-band top is the perfect cell's highest level, moved by r²SCAN's step from its k-point to the true top, and the gap of 1.9 eV is HSE06's by our DFT code.", "As the Fermi level rises through the gap, the defect's charge seems to go from +1 to −1. (+1/−1) isn't settled: at a charge of 0, the search for a trapped hole found only one that has at most a quarter of its orbital on any one atom, and whose depth this method can't give. Whatever that state's energy, the charges +1 and −1 cross 0.08 eV above the valence-band top and 1.79 eV below the conduction-band bottom, so the acceptor level is at least that deep. The charge of +1 may not be stable at all, since the state at a charge of 0 may lie lower.", "Counting from the valence-band top, the study from r²SCAN's energies, in the same gap, has (+1/−1) unsettled at 0.15 eV.", "At a charge of −1, it has 4 P at 2.31 to 2.39 Å, where P had 4 P at 2.16 to 2.33 Å. At a charge of +1, it has 3 P at 2.25 to 2.28 Å, where P had 4 P at 2.16 to 2.33 Å (of which 1 P is now 3.03 Å away), and lies 0.3 Å off the site."], "on_the_method": {"known_error": "Only two deep acceptors' levels were checked, which were 0.06 and 0.13 eV deeper than measured."}}, "run_times": {"this_property": ["Our DFT code, r²SCAN single point (13 atoms, 32 k-points): 6 s on 4 vCPUs (AMD EPYC).", "Our DFT code, HSE06 single point with band energies (13 atoms, 63 k-points, bands at 6 k-points): 4.2 min on 16 vCPUs (AMD EPYC).", "Our DFT code, r²SCAN single point with band energies (13 atoms, 63 k-points, bands at 4 k-points): 9 s on 4 vCPUs (AMD EPYC).", "Our DFT code, r²SCAN DFPT Γ-point phonons, permittivity and Born charges with their ground state (13 atoms, 84 k-points, further k-points of its own for the field's response): 66 s on 16 vCPUs (AMD EPYC).", "pydefect, finite-size charge corrections, 16 runs: 2 to 3 s each on 4 vCPUs, summing to 34 s.", "Its runs, timed or not, include those on the perfect crystal, and the semilocal search for the defect's structures."]}}